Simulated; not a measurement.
{"series": "Exchange of hydroxide, oxide or water for C₂H₄O₂, to give V(V) with 1 × acetate, at a net charge of q", "what_changes": "the net charge q, by protons", "about": "These values are gathered from the members' own records, and the series may have further members that aren't given here. A pair of members is compared in the methods that have both. The methods disagree on it if two put it in opposite orders, each by more than any stated margin, and it's otherwise too close to tell if one is within that margin. Signs are counted likewise. A percentage is null where the mean size is within the margin. Agreement between methods doesn't show that they're right.", "quantities": [{"quantity": "log₁₀ K of exchange, with 12 outer waters", "methods_and_checks": ["Single points in def2-TZVPD and SMD water, with any CCSD(T) in a local approximation (DLPNO) and near its basis limit, on B3LYP-D4's structures and vibrations of the lowest forms that a learned potential proposed, at 25 °C. Any CCSD(T) has ωB97M-V's outer waters. All methods share their arrangements, which scatter by about 6 kJ/mol a solute, so small differences between members may be chance. We found too few measured constants of this sort to check it. As a rough guide, this is the check of our binding constants. Against 553 binding constants that were measured, or follow from measured constants, ωB97M-V's values with 12 outer waters were 2.5 powers of ten off on average (50% of their mean size), with a mean error of +1.8.", "The local approximation can err more for a metal's oxo ions than for other species. On seven such reactions it was within 0.04 eV of canonical CCSD(T) for four, and off by 1.0, 2.2 and 2.3 powers of ten for the rest, the last being for HMnO₄'s pKa with no outer waters, which it puts at −2.0 against the canonical −4.3 (about 50% off)."], "members": [{"member": "q = +1", "note": "[VO₂(H₂O)₄]⁺ + C₂H₄O₂ ⇌ [VO₂(C₂H₄O₂)(H₂O)₃]⁺ + H₂O.", "r²SCAN-D4": -0.9}, {"member": "q = 0", "note": "[VO(OH)₃] + C₂H₄O₂ ⇌ [VO(C₂H₃O₂)(OH)₂(H₂O)]. Its record lists a doubt.", "ωB97M-V": -2.1, "PBE0-D3(BJ)": -5.2, "r²SCAN-D4": -3.2}, {"member": "q = −1", "note": "[VO₂(OH)₂]⁻ + C₂H₄O₂ ⇌ [VO₂(C₂H₃O₂)(OH)]⁻ + H₂O. Its record lists a doubt.", "ωB97M-V": -0.5, "PBE0-D3(BJ)": -1.6, "r²SCAN-D4": -2.6}]}, {"quantity": "log₁₀ K of exchange, with no outer waters", "methods_and_checks": ["Single points in def2-TZVPD and SMD water, with any CCSD(T) in a local approximation (DLPNO) and near its basis limit, on B3LYP-D4's structures and vibrations of the lowest forms that a learned potential proposed, at 25 °C. Each species' form was chosen by ωB97M-V, allowing for outer waters, and so needn't be its lowest without them, or in another method. We found too few measured constants of this sort to check it. As a rough guide, this is the check of our binding constants. Against 553 binding constants that were measured, or follow from measured constants, ωB97M-V's values with no outer waters were 9.3 powers of ten off on average (185% of their mean size), with a mean error of +9.3.", "The local approximation can err more for a metal's oxo ions than for other species. On seven such reactions it was within 0.04 eV of canonical CCSD(T) for four, and off by 1.0, 2.2 and 2.3 powers of ten for the rest, the last being for HMnO₄'s pKa with no outer waters, which it puts at −2.0 against the canonical −4.3 (about 50% off)."], "members": [{"member": "q = +1", "note": "[VO₂(H₂O)₄]⁺ + C₂H₄O₂ ⇌ [VO₂(C₂H₄O₂)(H₂O)₃]⁺ + H₂O.", "ωB97M-V": -0.4, "PBE0-D3(BJ)": 0.1}, {"member": "q = 0", "note": "[VO(OH)₃] + C₂H₄O₂ ⇌ [VO(C₂H₃O₂)(OH)₂(H₂O)]. Its record lists a doubt.", "ωB97M-V": -3.7, "PBE0-D3(BJ)": -5.2, "r²SCAN-D4": -2.6, "LC-ωPBE-D3(BJ)": -4.7}, {"member": "q = −1", "note": "[VO₂(OH)₂]⁻ + C₂H₄O₂ ⇌ [VO₂(C₂H₃O₂)(OH)]⁻ + H₂O. Its record lists a doubt.", "ωB97M-V": 0.0, "PBE0-D3(BJ)": -0.1, "r²SCAN-D4": -0.2, "LC-ωPBE-D3(BJ)": 0.2}]}, {"quantity": "the product's shortest bond from the centre to that ligand, in Å", "methods_and_checks": ["B3LYP-D4 in C-PCM water, with no outer waters. Each species' form was chosen by ωB97M-V, allowing for outer waters, and so needn't be its lowest without them, or in another method."], "members": [{"member": "q = +1", "note": "In [VO₂(C₂H₄O₂)(H₂O)₃]⁺.", "B3LYP-D4": 2.263}, {"member": "q = 0", "note": "In [VO(C₂H₃O₂)(OH)₂(H₂O)].", "B3LYP-D4": 2.108}, {"member": "q = −1", "note": "In [VO₂(C₂H₃O₂)(OH)]⁻.", "B3LYP-D4": 1.888}]}]}